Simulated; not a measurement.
{"formula": "YbFe2O4", "space_group": "P1", "property": "relaxed structure and ground state", "method": {"name": "PBE+U (U = 3.5 eV on Fe)", "program": "dft", "in_general": "The crystal is relaxed with density functional theory in a plane-wave PAW code, using PBE+U, with spin. That is PBE, a GGA functional, with Dudarev's U of 2.4 eV on V, 2.8 eV on Cr, 3.9 eV on Mn, 3.5 eV on Fe, 3.32 eV on Co, 6.2 eV on Ni, 4.38 eV on Mo and 6.2 eV on W. DFT starts from a learned potential's guess (PET-MAD or PET-OMat) where that lies near the starting structure, and from the starting structure too where the guess goes far. A few collinear magnetic orders are tried wherever a moment survives, and the relaxation keeps the starting symmetry unless such an order, or an order of the orbitals, lowers it. All this is at 0 K, for perfectly ordered crystals, without zero-point energy, spin–orbit coupling or long-range dispersion forces. Each U acts on the metal's d orbitals, made orthogonal to its neighbours' orbitals. The values are those that Wang et al. use (2021, Sci. Rep. 11, 15496), but we refitted V's, Cr's and Fe's to measured enthalpies, since theirs act on other orbitals and are too strong on these. With a U the d electrons can settle in several states. So where a magnetic ion's electrons have a choice of orbitals, or a magnet has little or no gap, the DFT code searches for the lowest state within the cell. Where its orbitals have less symmetry than the crystal, the atoms are free to follow.", "caveats": ["PBE binds trivalent Yb too weakly, by about 1 eV for each Yb atom beyond its usual error, in our tests against measurement. It also puts Yb's filled 4f levels too high, which narrows the gap of a compound of divalent Yb or closes it.", "The reference energies of O₂, F₂, Cl₂ and each metal with a U, and most values of U, were fitted to measured formation enthalpies, which may have included this crystal's."]}, "notes": ["PBE binds trivalent Yb too weakly, by about 1 eV for each Yb atom beyond its usual error, in our tests against measurement. It also puts Yb's filled 4f levels too high, which narrows the gap of a compound of divalent Yb or closes it."], "structure": {"cell": {"a": 3.482, "b": 6.016, "c": 8.767, "alpha": 96.39, "beta": 100.98, "gamma": 90.21}, "sites": [["Yb", "1a", 0, 0, 0], ["Yb", "1a", 0.4962, 0.4983, 0.995], ["Fe", "1a", 0.1759, 0.3864, 0.3506], ["Fe", "1a", 0.3271, 0.1129, 0.6459], ["Fe", "1a", 0.6855, 0.8849, 0.3543], ["Fe", "1a", 0.8282, 0.6086, 0.6427], ["O", "1a", 0.0543, 0.3544, 0.1189], ["O", "1a", 0.2057, 0.0486, 0.3914], ["O", "1a", 0.3177, 0.4285, 0.6188], ["O", "1a", 0.4372, 0.1401, 0.8692], ["O", "1a", 0.5656, 0.8525, 0.1307], ["O", "1a", 0.7064, 0.5766, 0.3961], ["O", "1a", 0.811, 0.9488, 0.6133], ["O", "1a", 0.9362, 0.6488, 0.8683]], "relaxed_in": "PBE+U (U = 3.5 eV on Fe)", "starting_structure": "a measured one from the Crystallography Open Database", "before_relaxation": {"space_group": "R-3m", "cell": {"a": 3.455, "c": 25.054}, "sites": [["Yb", "3a", 0, 0, 0], ["Fe", "6c", 0, 0, 0.215], ["O", "6c", 0, 0, 0.1292], ["O", "6c", 0, 0, 0.2925]]}}, "values": {"volume_Å3_per_atom": 12.79, "density_g_per_cm3": 6.47, "formation_energy_eV_per_atom": -2.206, "band_gap_eV": 0.0, "magnetic_order": "ferrimagnetic", "net_spin_moment_μB_per_formula_unit": 0.45, "largest_atomic_spin_moment_μB": 3.72}, "measured": ["Measured at an unlisted temperature, in space group R-3m: a = 3.455 Å and c = 25.054 Å (Kato et al., Zeitschrift für Kristallographie, 1975; COD 9008251). The relaxed volume is 3.7% larger. The relaxed crystal is less symmetric than the measured one: its cell's shape differs by strains of up to 1.2%, and its atoms are displaced by up to 0.10 Å. The measured crystal has half as many atoms in its primitive cell."], "notes_on_the_results": {"notes": ["Relaxed YbFe₂O₄: space group P1, which is within 0.1 Å of space group Cm, 14 atoms in the primitive cell, 12.79 Å³ per atom, 6.47 g/cm³", "The crystal began in space group R-3m with 7 atoms in the primitive cell, and lost some of that symmetry.", "Neighbours: Yb1 and Yb2 have 6 O at 2.26 to 2.31 Å [YbO₆ octahedron, angles 80 to 100°]. Fe1 has 5 O at 1.98 to 2.29 Å [FeO₅ trigonal bipyramid]. Fe2 and Fe3 have 5 O at 1.91 to 2.22 Å [FeO₅ trigonal bipyramid]. Fe4 has 5 O at 1.93 to 2.11 Å [FeO₅ trigonal bipyramid]. O1, O4, O5 and O8 have 1 Fe at 1.91 to 1.98 Å and 3 Yb at 2.26 to 2.31 Å. O2, O3 and O7 have 4 Fe at 1.94 to 2.29 Å. O6 has 4 Fe at 1.93 to 2.12 Å. The shortest Fe–Fe distance is 3.14 Å, Yb–Yb 3.46 Å and Yb–Fe 3.58 Å.", "Formation energy: −2.206 eV per atom, from fcc Yb (space group Fm-3m), Fe's fitted energy and O₂'s fitted energy.", "Magnetism: undecided, since the lowest states are too close to rank with confidence. One has a net moment of 0.8 μB per formula unit, and the results here are for another, which is ferrimagnetic, with a net moment of 0.45 μB per formula unit (μ₀M = 0.059 T). Fe spins are parallel out to 3.18 Å, and opposed in all of the Fe1–Fe4 pairs at 3.20 Å and in all of the Fe2–Fe3 pairs at 3.23 Å. The moments within atomic spheres, whose radii are about 0.4 of each atom's shortest bond and so grow with it, are Yb2 0.66, Yb1 0.64, Fe1 3.28, Fe3 −3.72, Fe2 3.71, Fe4 −3.53, O7 0.09, O2 −0.12, O6 −0.12, O1 0.08, O5 −0.13, O4 0.16, O8 −0.07 μB.", "This is the lowest state found from 13 collinear starts. On the structure relaxed from parallel spins, rougher runs with fewer k-points give the states these energies in meV per Yb or Fe atom, by the share of pairs that are opposed: 1/3 of Fe–Fe at 3.17 Å, 1/3 at 6.35 Å and half of Fe–Yb at 3.62 Å, −37; 1/3 of Fe–Fe at 3.17 Å, 2/3 at 6.35 Å and half of Fe–Yb at 3.62 Å, −36; 2/3 of Fe–Fe at 3.17 Å, 2/3 at 6.35 Å and half of Fe–Yb at 3.62 Å, −34; this order (2/3 of Fe–Fe at 3.17 Å, 1/3 at 6.35 Å and half of Fe–Yb at 3.62 Å), −31; all of Fe–Fe at 3.17 Å, none at 6.35 Å and all of Fe–Yb at 3.62 Å, −6.1; Fe opposed to Yb (none of Fe–Fe at 3.17 Å, none at 6.35 Å and all of Fe–Yb at 3.62 Å), 0. With each relaxed and with the full k-points, this state lies 82 meV per Yb or Fe atom below parallel spins. The order that is lowest in the list ends 11.1 meV per Yb or Fe atom above this one. The list leaves out further states, from −34 up.", "This order ends lower than in the list, after a relaxation that strains the crystal by up to 1.1% and shifts atoms by up to 0.11 Å.", "Occupations of the d shells' natural orbitals, out of 1 for each spin, with U = 3.5 eV on Fe: Fe1, majority 1.00 × 2, 0.99 × 2, 0.98 and minority 0.96, 0.14, 0.08, 0.07, 0.05; Fe3, majority 1.00 × 2, 0.99 × 3 and minority 0.29, 0.22, 0.18, 0.12, 0.11; Fe2, majority 1.00 × 2, 0.99 × 3 and minority 0.29, 0.21, 0.18, 0.12 × 2; Fe4, majority 1.00 × 2, 0.99 × 2, 0.98 and minority 0.58, 0.24, 0.10, 0.08, 0.07.", "These electrons may settle in several states, and this is the lowest that a search found in this cell. Their orbitals have less symmetry than the starting structure, and the atoms were free to follow. A run that starts from free atoms' orbitals, with high parallel spins, ends instead in another metallic state. That lies 19 meV per atom above the lowest state that a search of the orbitals finds, with both on a starting guess that a learned potential had relaxed and DFT hadn't.", "Band gap (PBE+U): none, so it is a metal. The density of states at the Fermi level, averaged over about 0.1 eV, is 0.90 per eV per atom. Its spin polarisation is 90%, in favour of the minority spin. It isn't a half-metal: the minority spin has a gap of 0.48 eV, but the Fermi level lies 0.11 eV below it."]}, "run_times": {"this_calculation": ["PBE+U single point, 17 runs: from 11 s (7 atoms, 121 k-points, spin-polarised) to 12 min (14 atoms, 100 k-points, spin-polarised, light settings) on 4 vCPUs, summing to 43 min.", "PBE+U single point, 8 runs (spin-polarised): from 31 s (14 atoms, 100 k-points, light settings) to 6.5 min (14 atoms, 120 k-points, light settings) on 16 vCPUs, summing to 18 min.", "PBE+U single point, 2 runs (14 atoms, spin-polarised): 2.5 min (490 k-points) and 12 min (480 k-points) on 32 vCPUs (AMD EPYC).", "PBE+U search for the lowest filling of the orbitals, 4 runs (spin-polarised, light settings): from 41 s (7 atoms, 49 k-points) to 8.5 min (14 atoms, 20 k-points) on 4 vCPUs, summing to 11 min.", "PBE+U relaxation, 8 runs (spin-polarised): from 61 s (7 atoms, 432 k-points, 10 steps) to 66 min (14 atoms, 216 k-points, 18 steps) on 16 vCPUs (AMD EPYC), summing to 2.5 h.", "PBE+U relaxation, 2 runs (14 atoms, 480 k-points, spin-polarised): 23 min (2 steps) and 45 min (10 steps) on 32 vCPUs.", "PBE+U single point, with its SCF unconverged, 3 runs (spin-polarised): from 39 s (14 atoms, 100 k-points, light settings) to 98 s (7 atoms, 112 k-points) on 4 vCPUs (AMD EPYC), summing to 3.4 min.", "PBE+U single point, with its SCF unconverged (14 atoms, 480 k-points, spin-polarised): 13 min on 16 vCPUs (Intel Xeon).", "PBE+U relaxation, with its SCF unconverged, 6 runs (spin-polarised): from 2.1 min (14 atoms, 216 k-points) to 6.9 min (14 atoms, 480 k-points) on 16 vCPUs, summing to 27 min.", "PBE+U single point with band energies, with its SCF unconverged, 3 runs (14 atoms, 480 k-points, spin-polarised): from 6.5 min (bands at 321 k-points) to 9.2 min (bands at 68 k-points) on 16 vCPUs (AMD EPYC), summing to 24 min.", "PBE+U single point with band energies, 3 runs (14 atoms, 480 k-points, spin-polarised): from 7.4 min to 8.6 min (both of those: bands at 321 k-points) on 32 vCPUs (AMD EPYC), summing to 23 min.", "Together these used 122 vCPU-hours."]}}